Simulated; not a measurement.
{"formula": "TiMnPt2", "space_group": "P4/mmm", "property": "Bader charges", "method": {"name": "r²SCAN, with Bader's analysis of the density", "program": "our DFT code", "known_error": "In our tests on over 100 crystals, our DFT code's and VASP's mean charges of an element differed by 0.01 e in the median, and by about 0.3 e at most, in perchlorates, where our DFT code's match a calculation with all the electrons."}, "notes": ["A Bader charge is not an oxidation state: in a salt it's usually smaller, and in an alloy it also counts how the atoms share the space.", "Our own script averages the atoms' charges, and gives any maximum of the density on a bond between two like atoms of a non-metal or metalloid to those atoms.", "Electrons between the atoms, as in an electride, count as an atom's unless the density has a maximum there.", "The values leave out spin–orbit coupling.", "The remaining notes are on the crystal's structure and ground state.", "r²SCAN can give a metal moments that are too large, or that the real one lacks, and can choose the wrong order."], "values": {"mean_charges_e": {"Ti": 1.51, "Mn": 0.72, "Pt": -1.12}, "mean_basin_volumes_Å3": {"Ti": 9.3, "Mn": 10.9, "Pt": 19.5}}, "structure": {"cell": {"a": 3.949, "c": 3.798}, "sites": [["Ti", "1a", 0, 0, 0], ["Mn", "1c", 0.5, 0.5, 0], ["Pt", "2e", 0, 0.5, 0.5]], "relaxed_in": "r²SCAN", "starting_structure": "a calculated one from the Open Quantum Materials Database"}, "ground_state": {"method": "r²SCAN", "program": "our DFT code", "energy_above_hull_meV_per_atom": 18, "magnetic_order": "ferrimagnetic"}, "run_times": {"this_property": ["Our DFT code, r²SCAN single point with Bader charges (4 atoms, 3,528 k-points, spin-polarised): 38 s on 4 vCPUs (AMD EPYC)."]}}